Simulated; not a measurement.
{"material": "amorphous Zn₆₅In₁₄Ge₁₃Si₈ oxide", "family": "amorphous oxide semiconductors", "design": {"base": "Zn", "second": "Ge", "second_percent": 13, "third": "Si", "third_percent": 8, "fourth": "In", "fourth_percent": 14}, "nominal_atomic_percent": {"Ge": 5.7, "In": 6.14, "O": 56.14, "Si": 3.51, "Zn": 28.51}, "method": "One cell of this glass, which learned potentials quenched from the melt and DFT then relaxed. One cell's values scatter about the glass's. Springs kept the hot anions from pairing. So fast a quench leaves more disorder than a real glass has, and the composition may really crystallise or unmix. VASP then calculated the cells in r²SCAN+rVV10 at one k-point, without spin. A cell counts as relaxed if no force is over 0.15 eV/Å. A learned potential proposes how the ions follow a strain or a field, and directions in which it slides are pinned. That can leave one cell's modulus a fifth too high. The moduli are Voigt's averages, an upper bound. Neighbours are counted within 1.32 times the cation's usual distance to its three nearest anions, and their means are over the cations. The mean bond length averages each kind of bond's median. The formation energy is from the elements' crystals and molecules, whose runs had their own cutoff and k-meshes, with no correction. The electrons' responses are plain r²SCAN's. The spectrum is of independent electrons on a finer mesh, with the empty bands raised by HSE06's shift. Tauc's line is fitted where α is 30,000 to 200,000 per cm, and no gap is given where it ends well below the cells' lowest transitions. The index is at 633 nm, from ε∞ in a finite field, with that spectrum's dispersion.", "check_against_measurements": {"summary": "Against measurements on dense films and bulk glasses of oxides and oxynitrides, this method's mean error, and its root-mean-square error in a change, were: density 1% low and 5% (45 cases); Young's modulus 18% low and 21% (29 cases); index 1% high and 3% (34 cases); dielectric constant κ 3% low and 37% (76 cases); Tauc gap 13% low and 23% (31 cases, and 1 with no value). Over amorphous materials of all sorts, they were 1% high and 2% for 50 bond lengths, and 1% high and 13% for 53 coordination numbers. No formation energy or thermal conductivity was compared.", "properties": {"density": {"bar": "met", "least_change_taken_as_resolved": "12%"}, "Young's modulus": {"bar": "missed, with an error in a change of 21% (23% among films), against a bar of 11% and 64% for predicting no change", "least_change_taken_as_resolved": "26%"}, "refractive index": {"bar": "missed, with an error in a change of 4.1% among films, against a bar of 3.5% and 19% for predicting no change", "least_change_taken_as_resolved": "7%"}, "dielectric constant κ": {"bar": "missed, with an error in a change of 37% (45% among films), against a bar of 15% and 90% for predicting no change", "least_change_taken_as_resolved": "57%"}, "mean bond length": {"bar": "missed, with an error in a change of 2.7% among films, against a bar of 2% and 22% for predicting no change", "least_change_taken_as_resolved": "4%"}, "mean coordination number": {"bar": "missed, with an error in a change of 13% (15% among films), against a bar of 10% and 69% for predicting no change", "least_change_taken_as_resolved": "17%"}}}, "atoms_in_the_cell": {"Ge": 6, "In": 6, "O": 58, "Si": 4, "Zn": 29}, "density_g_per_cm3": 5.312, "youngs_modulus_gpa": 89.351, "mean_coordination": 4.311, "mean_bond_length_angstrom": 1.957, "formation_energy_ev_per_atom": -1.803, "bulk_modulus_gpa": 78.433, "shear_modulus_gpa": 34.1, "failures": [], "structure_from_the_learned_potential": {"cubic_cell_side_angstrom": 10.875, "positions_angstrom": {"Ge": [[2.536, 2.218, 6.304], [4.78, 6.844, 3.938], [5.03, 10.663, 9.825], [8.837, 2.394, 7.379], [6.784, 6.615, 6.21], [6.245, 1.836, 3.502]], "In": [[9.749, 5.734, 4.073], [9.219, 6.018, 7.739], [2.026, 4.774, 3.798], [4.281, 4.929, 6.893], [6.785, 4.726, 2.042], [7.515, 1.434, 9.718]], "O": [[5.465, 6.324, 2.378], [1.922, 2.015, 7.939], [9.653, 1.976, 8.881], [9.529, 1.916, 5.854], [2.635, 3.16, 2.533], [2.339, 6.349, 2.349], [3.823, 5.617, 4.725], [8.604, 4.071, 7.04], [4.401, 7.492, 0.176], [3.975, 8.361, 3.615], [6.108, 9.332, 9.495], [4.58, 0.761, 8.467], [10.795, 4.036, 3.338], [7.737, 7.931, 0.464], [1.914, 0.355, 2.182], [6.323, 7.438, 4.668], [4.889, 3.878, 8.808], [6.538, 9.366, 2.595], [0.824, 6.353, 4.69], [4.905, 0.695, 3.337], [2.939, 2.199, 10.842], [3.634, 10.011, 10.744], [0.878, 9.439, 3.883], [3.675, 8.382, 8.704], [8.418, 0.043, 0.052], [6.208, 4.954, 6.045], [7.538, 7.505, 7.577], [2.571, 0.826, 5.221], [10.609, 0.932, 3.66], [5.515, 3.204, 2.676], [1.599, 3.412, 5.435], [10.477, 10.137, 1.621], [0.162, 10.597, 6.755], [10.303, 2.729, 0.822], [8.154, 4.198, 3.548], [8.641, 9.918, 8.276], [7.314, 3.463, 10.178], [10.29, 7.323, 0.484], [5.196, 4.502, 0.451], [2.376, 5.412, 7.56], [6.626, 2.044, 5.167], [10.286, 5.025, 9.231], [7.725, 1.497, 2.583], [1.968, 4.933, 0.015], [4.174, 2.776, 6.462], [1.835, 8.078, 10.715], [8.494, 5.378, 0.958], [5.523, 10.035, 6.137], [8.884, 7.195, 2.772], [0.636, 10.838, 10.078], [10.787, 7.358, 7.601], [8.558, 6.291, 5.654], [2.481, 8.364, 5.929], [6.56, 5.872, 9.466], [7.269, 1.589, 7.687], [5.099, 6.985, 6.984], [5.836, 0.865, 0.1], [8.477, 9.518, 5.284]], "Si": [[0.542, 10.624, 2.839], [8.856, 6.97, 1.141], [5.996, 4.447, 9.851], [3.321, 8.43, 10.246]], "Zn": [[1.477, 6.829, 6.585], [10.152, 0.847, 0.361], [7.325, 9.553, 6.88], [4.222, 2.879, 1.242], [7.519, 3.787, 5.36], [1.641, 10.036, 5.675], [9.292, 4.031, 10.48], [7.169, 10.819, 1.529], [0.211, 9.099, 0.059], [4.135, 8.732, 6.81], [9.657, 0.074, 5.253], [7.908, 8.549, 3.789], [0.036, 2.609, 4.7], [1.112, 6.48, 0.829], [3.593, 2.412, 9.009], [8.062, 9.194, 9.902], [2.008, 7.833, 3.868], [5.224, 9.811, 4.153], [9.317, 2.809, 2.569], [1.312, 5.068, 9.05], [10.109, 9.056, 7.448], [0.388, 0.83, 8.343], [5.688, 7.455, 8.863], [5.545, 1.202, 6.663], [1.388, 3.277, 0.943], [5.899, 8.044, 1.306], [3.716, 5.806, 0.983], [3.048, 1.398, 3.384], [2.201, 0.454, 0.26]]}}, "structure_relaxed_by_dft": {"cubic_cell_side_angstrom": 10.828, "positions_angstrom": {"Ge": [[2.508, 2.223, 6.3], [4.732, 6.847, 3.897], [4.963, 10.582, 9.772], [8.8, 2.395, 7.357], [6.747, 6.626, 6.215], [6.212, 1.84, 3.481]], "In": [[9.684, 5.701, 4.066], [9.13, 5.989, 7.789], [2.012, 4.772, 3.774], [4.266, 4.924, 6.878], [6.763, 4.719, 2.033], [7.501, 1.311, 9.637]], "O": [[5.441, 6.323, 2.345], [1.889, 2.042, 7.936], [9.622, 1.957, 8.852], [9.469, 1.954, 5.807], [2.646, 3.156, 2.536], [2.356, 6.316, 2.317], [3.791, 5.626, 4.722], [8.536, 4.076, 7.048], [4.453, 7.395, 10.78], [3.938, 8.359, 3.502], [6.096, 9.29, 9.423], [4.53, 0.773, 8.438], [10.76, 4.026, 3.298], [7.674, 7.849, 0.414], [1.893, 0.348, 2.203], [6.234, 7.468, 4.697], [4.911, 3.855, 8.756], [6.521, 9.313, 2.595], [0.793, 6.338, 4.656], [4.873, 0.7, 3.296], [2.944, 2.166, 10.819], [3.693, 9.92, 0.051], [0.825, 9.398, 3.903], [3.488, 8.745, 8.642], [8.402, 10.815, 0.074], [6.161, 4.971, 6.005], [7.529, 7.54, 7.572], [2.549, 0.825, 5.223], [10.518, 0.951, 3.606], [5.482, 3.225, 2.681], [1.586, 3.433, 5.429], [10.427, 10.041, 1.613], [0.137, 10.559, 6.693], [10.287, 2.675, 0.827], [8.117, 4.18, 3.544], [8.601, 9.945, 8.238], [7.323, 3.333, 10.16], [10.239, 7.27, 0.459], [5.242, 4.496, 0.411], [2.377, 5.421, 7.538], [6.605, 2.024, 5.148], [10.253, 4.978, 9.215], [7.686, 1.494, 2.555], [1.983, 4.881, 0.009], [4.155, 2.785, 6.415], [1.857, 7.997, 10.71], [8.476, 5.317, 0.957], [5.472, 10.03, 6.101], [8.821, 7.16, 2.752], [0.669, 10.761, 10.04], [10.678, 7.337, 7.554], [8.504, 6.297, 5.644], [2.503, 8.299, 5.86], [6.755, 5.728, 9.336], [7.226, 1.58, 7.629], [5.083, 6.971, 7.116], [5.818, 0.833, 0.084], [8.502, 9.433, 5.347]], "Si": [[0.514, 10.565, 2.833], [8.807, 6.917, 1.122], [6.068, 4.361, 9.783], [3.296, 8.428, 10.176]], "Zn": [[1.428, 6.822, 6.558], [10.123, 0.805, 0.367], [7.222, 9.611, 6.9], [4.233, 2.869, 1.229], [7.476, 3.776, 5.354], [1.643, 9.971, 5.689], [9.274, 3.935, 10.431], [7.107, 10.765, 1.506], [0.217, 9.026, 0.025], [4.123, 8.698, 6.822], [9.587, 0.119, 5.198], [7.885, 8.516, 3.808], [0.051, 2.61, 4.67], [1.084, 6.408, 0.833], [3.574, 2.427, 8.996], [8.067, 9.132, 9.84], [1.982, 7.815, 3.834], [5.176, 9.777, 4.126], [9.28, 2.771, 2.558], [1.307, 5.007, 8.999], [9.897, 8.981, 7.16], [0.387, 0.767, 8.305], [5.838, 7.364, 8.932], [5.484, 1.225, 6.631], [1.389, 3.231, 0.958], [5.848, 8.022, 1.282], [3.697, 5.766, 0.889], [3.025, 1.409, 3.389], [2.221, 0.411, 0.291]]}}, "run_times": ["melt and quench on the learned potential PET-MAD-S 1.6 (with VASP's single points, to correct its pressure), 6 runs (98 to 103 atoms): 1,732 to 3,766 s each on 16 vCPUs (AMD EPYC, Intel Xeon).", "r²SCAN+rVV10 relaxation in VASP, 6 runs (98 to 103 atoms): 644 to 2,213 s each on 16 vCPUs (AMD EPYC, Intel Xeon).", "r²SCAN response to a field in VASP, 4 runs (98 atoms): 2,134 to 3,719 s each on 16 vCPUs (AMD EPYC, Intel Xeon).", "r²SCAN+rVV10 force constants in VASP, 4 runs (98 atoms): 1,519 to 3,975 s each on 16 vCPUs (AMD EPYC, Intel Xeon).", "r²SCAN+rVV10 elastic constants in VASP, 6 runs (98 to 103 atoms): 2,304 to 5,251 s each on 16 vCPUs (AMD EPYC, Intel Xeon).", "HSE06 levels in VASP, 4 runs (98 atoms): 214 to 363 s each on 16 vCPUs (AMD EPYC, Intel Xeon).", "r²SCAN optical spectrum in VASP, 4 runs (98 atoms): 1,395 to 2,148 s each on 16 vCPUs (AMD EPYC)."]}